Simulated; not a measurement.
{"formula": "NiPdSb", "space_group": "P4/nmm", "property": "plasma frequency and Fermi velocity", "method": {"name": "r²SCAN", "program": "The DFT code and BoltzTraP2 26.3.1", "known_error": "In our tests on 28 metals, its plasma frequencies missed the measured ones by 13% in the median and were mostly too high, most of all in the magnets Fe and FeSn, at 1.7 and 2.6 times the measured."}, "notes": ["BoltzTraP2 interpolated the bands from 495 irreducible k-points. The sums over the Fermi surface are at 300 K, without spin–orbit coupling. The plasma frequency is Drude's, unscreened. All electrons are taken to have one mean free path λ, which isn't calculated. Correlations that make electrons heavier are left out."], "values": {"plasma_frequency_eV": 5.55, "rms_fermi_velocity_1e5_m_per_s": 5.42, "resistivity_times_mean_free_path_1e-16_ohm_m2": 9.38, "lowest_plasma_frequency_eV": 4.09, "highest_plasma_frequency_eV": 6.15, "resistivity_times_mean_free_path_along_best_axis_1e-16_ohm_m2": 8.02, "resistivity_times_mean_free_path_along_worst_axis_1e-16_ohm_m2": 14.2}, "structure": {"origin_choice": 2, "cell": {"a": 3.975, "c": 6.186}, "sites": [["Ni", "2a", 0.75, 0.25, 0], ["Pd", "2c", 0.25, 0.25, 0.3021], ["Sb", "2c", 0.25, 0.25, 0.7373]], "relaxed_in": "r²SCAN", "starting_structure": "a calculated one from the Alexandria database"}, "ground_state": {"method": "r²SCAN", "program": "dft", "energy_above_hull_meV_per_atom": 47, "magnetic_order": "none"}, "notes_on_the_results": {"notes": ["The plasma frequency is 6.15 eV in the ab plane and 4.09 along c, with a root mean square of 5.55. On their own k-mesh, these sums have 0.65 states per eV and atom at the Fermi level.", "The resistivity times λ is 8.02 × 10⁻¹⁶ Ω m² in the ab plane and 14.2 along c, with a harmonic mean of 9.38."]}, "run_times": {"this_property": ["r²SCAN single point with band energies, 4 runs (6 atoms, 490 k-points): from 16 s (bands at 84 k-points) to 22 s (bands at 320 k-points) on 4 vCPUs (AMD EPYC), summing to 73 s.", "r²SCAN single point with band energies (6 atoms, 490 k-points, bands at 495 k-points): 8 s on 16 vCPUs (AMD EPYC).", "BoltzTraP2, band interpolation and Boltzmann transport, 3 runs (6 atoms, 5 bands): from 6 s (495 irreducible k-points) to 8 s (196 irreducible k-points) on 4 vCPUs (AMD EPYC), summing to 21 s.", "Together these used 8.4 vCPU-minutes."]}}